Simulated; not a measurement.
{"formula": "Ag2NiSnF8", "space_group": "P2/m", "property": "lattice thermal conductivity", "of": {"temperature_K": 600}, "method": {"name": "the phonons' Boltzmann equation by relaxation times, with three-phonon and isotope scattering but none by spins, and wave-like tunnelling between branches, on forces from r²SCAN+U", "program": "The DFT code and phono3py 4.13, with our own scripts for the force constants", "known_error": "In our tests near 300 K, some in PBEsol, crystals that were too anharmonic for this method or had imaginary modes came out at 0.3 to 4 times the measured value."}, "notes": ["The crystal is taken as perfectly ordered, and any mixing of its elements on one kind of site, as in a solid solution, would usually lower the conductivity, and greatly if their masses differ widely.", "The forces are those of the antiferromagnetic state that was calculated, at 0 K. Heat that the spins carry is left out, and so is their scattering of phonons. That scattering would lower the lattice's part, above all where the spins are disordered. In our test at 300 K, MnF₂, MnO and MnTe, and NiO and Fe₂O₃ with a U, came out at 0.7 to 1.4 times their measured conductivities, but Cr₂O₃ at 3.4 times.", "An element's sites are numbered in the order in which the structure lists them.", "Wavevectors q are in the reciprocal axes of the conventional cell.", "The values leave out spin–orbit coupling.", "The remaining notes are on the crystal's structure and ground state.", "In our tests on five chlorides and bromides, the gap in r²SCAN with a U was up to 1.5 eV too narrow. We have tested no fluoride, whose gap may be several eV too narrow.", "r²SCAN+U can choose the wrong magnetic order, or give one to a crystal that really has none."], "caution": "Some of these results are doubtful; see the notes after them.", "values": {"conductivity_W_per_m_K": null}, "structure": {"cell": {"a": 5.054, "b": 6.361, "c": 5.578, "beta": 91.76}, "sites": [["Ag", "2i", 0, 0.23, 0], ["Ni", "1g", 0.5, 0, 0.5], ["Sn", "1h", 0.5, 0.5, 0.5], ["F", "2m", 0.2725, 0, 0.223], ["F", "2n", 0.264, 0.5, 0.2143], ["F", "4o", 0.2947, 0.263, 0.6372]], "relaxed_in": "r²SCAN+U (U = 2.4 eV on Ni)", "starting_structure": "a calculated one from the Alexandria database"}, "ground_state": {"method": "r²SCAN+U", "program": "dft", "energy_above_hull_meV_per_atom": 80, "magnetic_order": "antiferromagnetic"}, "notes_on_the_results": {"notes": ["The conductivity isn't settled, since the fitted force constants give imaginary phonons, among them one of 13i cm⁻¹ at q = (5/11, 0, 1/3) (in the Brillouin zone of P2/m), with 58% of its kinetic energy on F (22% on F1 and 19% on F3) and 27% on Ag, so the crystal may be unstable at 0 K in this method, though the error from the fit or the k-points can be as large in a soft mode.", "With the imaginary modes simply left out, phono3py gives 0.81 W/(m K) at 600 K, as a mean over directions, with principal values from 0.46 to 0.99. That is by relaxation times and tunnelling, and without four-phonon scattering. It may be far off, and counts as no value. In our test in DFT, five real crystals with modes of up to 110i cm⁻¹ came out at 0.3 to 1.9 times their measured conductivities.", "Its harmonic spectrum, by frozen waves, leaves it unsettled whether any mode is imaginary. The lowest came out at 6i cm⁻¹ at q = (1/2, 0, 1/2)."]}, "run_times": {"this_property": ["Drawing of randomly displaced supercells: 2 s on 4 vCPUs (AMD EPYC).", "r²SCAN+U single point, 62 runs (spin-polarised): from 30 s (96 atoms, 4 k-points) to 2.2 min (120 atoms, 9 k-points) on 16 vCPUs (AMD EPYC), summing to 70 min.", "PBEsol+U single point (24 atoms, 24 k-points, spin-polarised): 28 s on 4 vCPUs (AMD EPYC).", "PBEsol+U relaxation, 3 runs (24 atoms, spin-polarised): from 15 s (30 k-points, 2 steps) to 32 s (120 k-points, 2 steps) on 16 vCPUs (AMD EPYC), summing to 78 s.", "PBEsol+U single point with band energies, 2 runs (24 atoms, 120 k-points, spin-polarised): 26 s (bands at 37 k-points) and 34 s (bands at 65 k-points) on 16 vCPUs (AMD EPYC).", "PBEsol+U DFPT permittivity and Born charges with their ground state (24 atoms, 72 k-points, further k-points of its own for the field's response, spin-polarised): 3.3 min on 16 vCPUs (AMD EPYC).", "phono3py, harmonic phonons, after a fit of force constants to given forces (12 atoms, 891 q-points): 61 s on 16 vCPUs (AMD EPYC).", "phono3py, phonon Boltzmann transport by relaxation times with three-phonon scattering, after a fit of force constants to given forces (12 atoms, 891 q-points): 4.9 min on 16 vCPUs (AMD EPYC).", "Together these used 22 vCPU-hours."]}}